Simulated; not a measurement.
{"formula": "KLuS2", "space_group": "R-3m", "property": "surface energy and band edges", "of": {"face": "(0 0 0 1)", "termination": "half a plane of K, with S at 2.20 Å beneath it as cut"}, "method": {"name": "r²SCAN on a slab, with HSE06 for the band edges that are marked so", "program": "dft", "known_error": "In our tests on ten faces, ionisation energies were on average 0.4 eV off in HSE06 and 0.8 in r²SCAN, and up to 1.1 and 1.7 too low (MgO), and seven faces' affinities 0.3 and 0.4 eV off on average, and up to 0.9 and 1.2; the surface energy is untested."}, "notes": ["The cut leaves half of one plane on each side, and a face that ends in a whole plane can have very different values.", "The cut breaks 22.2 K–S (3.17 Å) bonds per nm², for the two new faces together.", "The slab is bare and stoichiometric. A learned potential (PET-OMat) chose its cut and starting positions, from which r²SCAN relaxed it, with its middle held. A reconstruction may have been missed.", "The remaining notes are on the crystal's structure and ground state.", "The gap in r²SCAN is typically 20 to 30% too narrow, by our tests."], "caution": "Some of these results are doubtful; see the notes after them.", "values": {"surface_energy_J_per_m2": 0.61, "ionisation_energy_eV": 1.77, "electron_affinity_eV": -0.93, "ionisation_energy_hse06_eV": 2.17, "electron_affinity_hse06_eV": -1.14, "tensile_surface_stress_averaged_over_directions_N_per_m": -0.1, "outer_atoms_move_out_from_slab_middle_A": {"K": -0.35}}, "structure": {"cell": {"a": 3.952, "c": 21.904}, "sites": [["K", "3a", 0, 0, 0], ["Lu", "3b", 0, 0, 0.5], ["S", "6c", 0, 0, 0.2331]], "relaxed_in": "r²SCAN", "starting_structure": "a measured one from the Crystallography Open Database", "slab": {"atoms": 24, "thickness_A": 21.9, "surface_cell": {"a": 3.95, "b": 6.85, "gamma": 90.0}}}, "ground_state": {"method": "r²SCAN", "program": "dft", "energy_above_hull_meV_per_atom": 0, "magnetic_order": "none"}, "notes_on_the_results": {"notes": ["The ionisation energy lies outside the usual range, so it may be wrong.", "The slab's lowest empty level lies 1.2 eV below the crystal's conduction band. It isn't counted as a state of the face, since it is bound by under 0.7 eV, if at all, and so probably spreads into the vacuum."]}, "run_times": {"this_property": ["The learned potential PET-OMat, first guess at the structure, which DFT may not use (4 atoms): 8 s on 4 vCPUs (AMD EPYC).", "The learned potential PET-OMat, screening and relaxations of candidate slabs, 3 runs (at most 128 atoms): from 32 s (1 face) to 2.1 min (13 faces) on 16 vCPUs, summing to 3.2 min.", "r²SCAN relaxation in a fixed cell, 6 runs (cell with vacuum): from 7 s (16 atoms, 15 k-points, 5 steps) to 49 s (56 atoms, 9 k-points, 2 steps) on 16 vCPUs, summing to 2.2 min.", "r²SCAN single point, 8 runs: from 8 s (8 atoms, 72 k-points) to 32 s (24 atoms, 18 k-points, cell with vacuum) on 4 vCPUs, summing to 2.5 min.", "r²SCAN single point, 4 runs (cell with vacuum): from 9 s (40 atoms, 4 k-points) to 39 s (56 atoms, 9 k-points) on 16 vCPUs, summing to 85 s.", "r²SCAN single point with band energies, 3 runs (cell with vacuum): from 20 s (28 atoms, 18 k-points, bands at 26 k-points) to 84 s (56 atoms, 9 k-points, bands at 20 k-points) on 16 vCPUs, summing to 2.2 min.", "r²SCAN single point with band energies, 2 runs (4 atoms, bands at 1 k-point): 4 s (81 k-points) and 5 s (108 k-points) on 4 vCPUs.", "HSE06 single point with band energies (4 atoms, 108 k-points, bands at 2 k-points): 10 s on 16 vCPUs (Intel Xeon).", "HSE06 single point, 3 runs (cell with vacuum): from 19 s (16 atoms, 8 k-points) to 1.9 min (40 atoms, 4 k-points) on 16 vCPUs, summing to 2.6 min.", "Together these used 3.4 vCPU-hours.", "These runs were for 3 cuts of its faces together."]}}